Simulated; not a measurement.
{"series": "on several surfaces: first Hf(NEtMe)₄ binds at X–H and loses NEtMe as HNEtMe; then the grafted group loses NEtMe as HNEtMe to another X–H; and in this step the grafted group loses NEtMe as HNEtMe to another X–H", "what_changes": "the surface", "about": "These values are gathered from the members' own records, and the series may have further members that aren't given here. A pair of members is compared in the methods that have both. The methods disagree on it if two put it in opposite orders, each by more than any stated margin, and it's otherwise too close to tell if one is within that margin. Signs are counted likewise. A percentage is null where the mean size is within the margin. Agreement between methods doesn't show that they're right.", "quantities": [{"quantity": "the barrier from the lowest earlier minimum on the surface to the saddle, in eV"}, {"quantity": "the largest rise on the whole way from the reactants to the products, any desorption included, in eV", "methods_and_checks": ["Plane-wave PAW DFT on slabs in the DFT code, with no zero-point terms. A learned potential proposed the structures, r²SCAN+rVV10 converged them, and any other method is a single point on those. This sort of step missed our check against measurements. Against 4 measured apparent activation energies, of silanes with silica's OH and of water with Al–CH₃, with zero-point terms added, r²SCAN+rVV10 was off by 0.27 eV on average (31% of their mean size), and too low in 2. On the same structures the error was 0.26 eV (30%) in HSE06-D3(BJ), 0.28 eV (33%) in rev-vdW-DF2, 0.48 eV (56%) in RPBE. Of 5 differences over 0.3 eV between those cases, r²SCAN+rVV10 had the right sign in 3, and was off by 0.45 eV (55%) on average. One reference was measured in supercritical CO₂, and one is our slope through two measured rates. No barrier of a metal precursor, or on a nitride, was checked. As a rough test of energies, one molecule's ligand exchanges in r²SCAN+rVV10 released this share of a whole cycle's measured heat, which includes the film's condensation: 72% for Al₂O₃. RPBE has no dispersion term, so can put a state that dispersion binds, as it does a large adsorbed molecule, far too high. The methods' agreement is therefore also counted without it."], "members": [{"member": "amorphous SiO₂ with 4.1 OH per nm²", "note": "No saddle was found, and the barrier is unknown."}, {"member": "hydroxylated monoclinic HfO₂(-111), with 2.3 terminal OH and 2.3 bridging OH per nm²", "note": "Its own record lists a doubt. Its largest rise ends at a product far above its lowest.", "r²SCAN+rVV10": 2.48, "HSE06-D3(BJ)": 2.59, "rev-vdW-DF2": 2.25, "RPBE": 1.28, "ωB97M-V": 2.65}, {"member": "hydroxylated monoclinic HfO₂(001), with 7.6 bridging OH per nm²", "note": "Its own record lists a doubt. Its step draws two distant sites together, and its energies may be far lower at a closer pair.", "r²SCAN+rVV10": 1.33, "HSE06-D3(BJ)": 1.3, "rev-vdW-DF2": 1.12, "RPBE": 0.19, "ωB97M-V": 1.4}, {"member": "hydroxylated α-Al₂O₃(0001), with 15.3 bridging OH per nm²", "r²SCAN+rVV10": 1.0, "HSE06-D3(BJ)": 0.97, "rev-vdW-DF2": 0.92, "RPBE": 0.11, "ωB97M-V": 1.08}], "agreement": {"margin": 0.03, "all methods but RPBE": {"on_each_member's_sign": {"agree": 3, "disagree": 0}, "on_each_pair's_order": {"agree": 3, "disagree": 0}}, "all methods": {"on_each_member's_sign": {"agree": 3, "disagree": 0}, "on_each_pair's_order": {"agree": 3, "disagree": 0}}, "HSE06-D3(BJ) against r²SCAN+rVV10": {"on_each_member's_sign": {"agree": 3, "disagree": 0}, "on_each_pair's_order": {"agree": 3, "disagree": 0}, "mean_difference": 0.0167, "mean_absolute_difference_as_percent_of_the_mean_size": 3.5, "mean_absolute_difference_in_changes_between_members_as_percent_of_their_mean_size": 9.5}, "rev-vdW-DF2 against r²SCAN+rVV10": {"on_each_member's_sign": {"agree": 3, "disagree": 0}, "on_each_pair's_order": {"agree": 3, "disagree": 0}, "mean_difference": -0.173, "mean_absolute_difference_as_percent_of_the_mean_size": 10.8, "mean_absolute_difference_in_changes_between_members_as_percent_of_their_mean_size": 10.1}, "ωB97M-V against r²SCAN+rVV10": {"on_each_member's_sign": {"agree": 3, "disagree": 0}, "on_each_pair's_order": {"agree": 3, "disagree": 0}, "mean_difference": 0.107, "mean_absolute_difference_as_percent_of_the_mean_size": 6.7, "mean_absolute_difference_in_changes_between_members_as_percent_of_their_mean_size": 6.8}, "RPBE against r²SCAN+rVV10": {"on_each_member's_sign": {"agree": 3, "disagree": 0}, "on_each_pair's_order": {"agree": 3, "disagree": 0}, "mean_difference": -1.08, "mean_absolute_difference_as_percent_of_the_mean_size": 67.2, "mean_absolute_difference_in_changes_between_members_as_percent_of_their_mean_size": 20.9}}}, {"quantity": "the reaction energy, in eV", "methods_and_checks": ["Plane-wave PAW DFT on slabs in the DFT code, with no zero-point terms. A learned potential proposed the structures, r²SCAN+rVV10 converged them, and any other method is a single point on those. This sort of step missed our check against measurements. Against 4 measured apparent activation energies, of silanes with silica's OH and of water with Al–CH₃, with zero-point terms added, r²SCAN+rVV10 was off by 0.27 eV on average (31% of their mean size), and too low in 2. On the same structures the error was 0.26 eV (30%) in HSE06-D3(BJ), 0.28 eV (33%) in rev-vdW-DF2, 0.48 eV (56%) in RPBE. Of 5 differences over 0.3 eV between those cases, r²SCAN+rVV10 had the right sign in 3, and was off by 0.45 eV (55%) on average. One reference was measured in supercritical CO₂, and one is our slope through two measured rates. No barrier of a metal precursor, or on a nitride, was checked. As a rough test of energies, one molecule's ligand exchanges in r²SCAN+rVV10 released this share of a whole cycle's measured heat, which includes the film's condensation: 72% for Al₂O₃. RPBE has no dispersion term, so can put a state that dispersion binds, as it does a large adsorbed molecule, far too high. The methods' agreement is therefore also counted without it."], "members": [{"member": "amorphous SiO₂ with 4.1 OH per nm²", "note": "Its own record lists a doubt. Its step draws two distant sites together, and its energies may be far lower at a closer pair. Its first exchange was kept to paired silanols, and so may be at another site than that exchange's own record has. It lies at whichever site of one amorphous patch its own search chose, so a difference from another member can be that of their sites.", "r²SCAN+rVV10": 0.13, "HSE06-D3(BJ)": 0.25, "rev-vdW-DF2": 0.14, "RPBE": -0.63, "ωB97M-V": 0.11}, {"member": "hydroxylated monoclinic HfO₂(-111), with 2.3 terminal OH and 2.3 bridging OH per nm²", "note": "Its own record lists a doubt. Its largest rise ends at a product far above its lowest.", "r²SCAN+rVV10": 1.68, "HSE06-D3(BJ)": 1.74, "rev-vdW-DF2": 1.41, "RPBE": -0.06, "ωB97M-V": 1.85}, {"member": "hydroxylated monoclinic HfO₂(001), with 7.6 bridging OH per nm²", "note": "Its own record lists a doubt. Its step draws two distant sites together, and its energies may be far lower at a closer pair.", "r²SCAN+rVV10": 0.81, "HSE06-D3(BJ)": 0.81, "rev-vdW-DF2": 0.52, "RPBE": -1.15, "ωB97M-V": 0.87}, {"member": "hydroxylated α-Al₂O₃(0001), with 15.3 bridging OH per nm²", "r²SCAN+rVV10": 0.1, "HSE06-D3(BJ)": 0.09, "rev-vdW-DF2": 0.03, "RPBE": -1.05, "ωB97M-V": 0.13}], "agreement": {"margin": 0.03, "all methods but RPBE": {"on_each_member's_sign": {"agree": 3, "disagree": 0, "too_close_to_tell": 1}, "on_each_pair's_order": {"agree": 5, "disagree": 0, "too_close_to_tell": 1}}, "all methods": {"on_each_member's_sign": {"agree": 0, "disagree": 4}, "on_each_pair's_order": {"agree": 3, "disagree": 2, "too_close_to_tell": 1}}, "HSE06-D3(BJ) against r²SCAN+rVV10": {"on_each_member's_sign": {"agree": 4, "disagree": 0}, "on_each_pair's_order": {"agree": 5, "disagree": 0, "too_close_to_tell": 1}, "mean_difference": 0.0425, "mean_absolute_difference_as_percent_of_the_mean_size": 7.0, "mean_absolute_difference_in_changes_between_members_as_percent_of_their_mean_size": 8.3}, "rev-vdW-DF2 against r²SCAN+rVV10": {"on_each_member's_sign": {"agree": 3, "disagree": 0, "too_close_to_tell": 1}, "on_each_pair's_order": {"agree": 5, "disagree": 0, "too_close_to_tell": 1}, "mean_difference": -0.155, "mean_absolute_difference_as_percent_of_the_mean_size": 23.5, "mean_absolute_difference_in_changes_between_members_as_percent_of_their_mean_size": 20.3}, "ωB97M-V against r²SCAN+rVV10": {"on_each_member's_sign": {"agree": 4, "disagree": 0}, "on_each_pair's_order": {"agree": 5, "disagree": 0, "too_close_to_tell": 1}, "mean_difference": 0.06, "mean_absolute_difference_as_percent_of_the_mean_size": 10.3, "mean_absolute_difference_in_changes_between_members_as_percent_of_their_mean_size": 11.1}, "RPBE against r²SCAN+rVV10": {"on_each_member's_sign": {"agree": 0, "disagree": 4}, "on_each_pair's_order": {"agree": 3, "disagree": 2, "too_close_to_tell": 1}, "mean_difference": -1.4, "mean_absolute_difference_as_percent_of_the_mean_size": 206.2, "mean_absolute_difference_in_changes_between_members_as_percent_of_their_mean_size": 77.3}}}]}